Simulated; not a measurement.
{"series": "Ions by the loss of Cp from AlCpX, in the gas", "what_changes": "the ligand X", "about": "These values are gathered from the members' own records, and the series may have further members that aren't given here. A pair of members is compared in the methods that have both. The methods disagree on it if two put it in opposite orders, each by more than any stated margin, and it's otherwise too close to tell if one is within that margin. Signs are counted likewise. A percentage is null where the mean size is within the margin. Agreement between methods doesn't show that they're right.", "quantities": [{"quantity": "the threshold at 0 K of dissociative attachment, with the electron on what is lost, in eV", "methods_and_checks": ["A threshold is the least energy that an electron has to bring for the parts at rest, with no barrier or resonance calculated, and a negative one means that the step gives out energy. Single points in PySCF, in a triple-zeta basis with diffuse functions (quadruple zeta for CCSD(T)), on ωB97X-D3(BJ) structures, with a shared spin–orbit shift and, unless the value is vertical, zero-point energy. A member may never have been made. Each ion has the lowest form that any start reached. Other isomers weren't searched for, and may lie lower. Thresholds of attachment aren't checked against measurements."], "members": [{"member": "e⁻ + AlCpH → AlH + Cp⁻ (X = H)", "ωB97M-V": 0.24, "PBE0-D3(BJ)": 0.56, "r²SCAN-D4": 0.7, "B2GP-PLYP-D3(BJ)": 0.32, "CCSD(T)": 0.27}, {"member": "e⁻ + AlCpCl → AlCl + Cp⁻ (X = Cl)", "ωB97M-V": -0.33, "PBE0-D3(BJ)": 0.01, "r²SCAN-D4": 0.14, "B2GP-PLYP-D3(BJ)": -0.24, "CCSD(T)": -0.27}], "agreement": {"margin": 0.05, "all methods": {"on_each_member's_sign": {"agree": 1, "disagree": 1}, "on_each_pair's_order": {"agree": 1, "disagree": 0}}, "PBE0-D3(BJ) against ωB97M-V": {"on_each_member's_sign": {"agree": 1, "disagree": 0, "too_close_to_tell": 1}, "on_each_pair's_order": {"agree": 1, "disagree": 0}, "mean_difference": 0.33, "mean_absolute_difference_as_percent_of_the_mean_size": 115.8, "mean_absolute_difference_in_changes_between_members_as_percent_of_their_mean_size": 3.5}, "r²SCAN-D4 against ωB97M-V": {"on_each_member's_sign": {"agree": 1, "disagree": 1}, "on_each_pair's_order": {"agree": 1, "disagree": 0}, "mean_difference": 0.465, "mean_absolute_difference_as_percent_of_the_mean_size": 163.2, "mean_absolute_difference_in_changes_between_members_as_percent_of_their_mean_size": 1.8}, "B2GP-PLYP-D3(BJ) against ωB97M-V": {"on_each_member's_sign": {"agree": 2, "disagree": 0}, "on_each_pair's_order": {"agree": 1, "disagree": 0}, "mean_difference": 0.085, "mean_absolute_difference_as_percent_of_the_mean_size": 29.8, "mean_absolute_difference_in_changes_between_members_as_percent_of_their_mean_size": 1.8}, "CCSD(T) against ωB97M-V": {"on_each_member's_sign": {"agree": 2, "disagree": 0}, "on_each_pair's_order": {"agree": 1, "disagree": 0}, "mean_difference": 0.045, "mean_absolute_difference_as_percent_of_the_mean_size": 15.8, "mean_absolute_difference_in_changes_between_members_as_percent_of_their_mean_size": 5.3}}}, {"quantity": "the threshold at 0 K of dissociative ionisation, in eV", "methods_and_checks": ["A threshold is the least energy that an electron has to bring for the parts at rest, with no barrier or resonance calculated, and a negative one means that the step gives out energy. Single points in PySCF, in a triple-zeta basis with diffuse functions (quadruple zeta for CCSD(T)), on ωB97X-D3(BJ) structures, with a shared spin–orbit shift and, unless the value is vertical, zero-point energy. A member may never have been made. Each ion has the lowest form that any start reached. Other isomers weren't searched for, and may lie lower. The check that follows covers only the members that are marked as within it. On 16 measured thresholds of dissociative ionisation (of halomethanes, three hydrides and three carbonyls), ωB97M-V is off by a mean of 0.25 eV (2.1%), which passes the limit of 3% that was set beforehand, as do its trends."], "members": [{"member": "e⁻ + AlCpH → AlH⁺ + Cp + 2 e⁻ (X = H)", "ωB97M-V": 10.22, "PBE0-D3(BJ)": 10.42, "r²SCAN-D4": 10.4, "B2GP-PLYP-D3(BJ)": 10.26, "CCSD(T)": 10.37}, {"member": "e⁻ + AlCpCl → AlCl⁺ + Cp + 2 e⁻ (X = Cl)", "ωB97M-V": 10.74, "PBE0-D3(BJ)": 10.88, "r²SCAN-D4": 10.8, "B2GP-PLYP-D3(BJ)": 10.73, "CCSD(T)": 10.79}], "agreement": {"margin": 0.05, "all methods": {"on_each_member's_sign": {"agree": 2, "disagree": 0}, "on_each_pair's_order": {"agree": 1, "disagree": 0}}, "PBE0-D3(BJ) against ωB97M-V": {"on_each_member's_sign": {"agree": 2, "disagree": 0}, "on_each_pair's_order": {"agree": 1, "disagree": 0}, "mean_difference": 0.17, "mean_absolute_difference_as_percent_of_the_mean_size": 1.6, "mean_absolute_difference_in_changes_between_members_as_percent_of_their_mean_size": 11.5}, "r²SCAN-D4 against ωB97M-V": {"on_each_member's_sign": {"agree": 2, "disagree": 0}, "on_each_pair's_order": {"agree": 1, "disagree": 0}, "mean_difference": 0.12, "mean_absolute_difference_as_percent_of_the_mean_size": 1.1, "mean_absolute_difference_in_changes_between_members_as_percent_of_their_mean_size": 23.1}, "B2GP-PLYP-D3(BJ) against ωB97M-V": {"on_each_member's_sign": {"agree": 2, "disagree": 0}, "on_each_pair's_order": {"agree": 1, "disagree": 0}, "mean_difference": 0.015, "mean_absolute_difference_as_percent_of_the_mean_size": 0.2, "mean_absolute_difference_in_changes_between_members_as_percent_of_their_mean_size": 9.6}, "CCSD(T) against ωB97M-V": {"on_each_member's_sign": {"agree": 2, "disagree": 0}, "on_each_pair's_order": {"agree": 1, "disagree": 0}, "mean_difference": 0.1, "mean_absolute_difference_as_percent_of_the_mean_size": 1.0, "mean_absolute_difference_in_changes_between_members_as_percent_of_their_mean_size": 19.2}}}, {"quantity": "the threshold at 0 K of dissociative attachment, with the electron on what remains, in eV", "methods_and_checks": ["A threshold is the least energy that an electron has to bring for the parts at rest, with no barrier or resonance calculated, and a negative one means that the step gives out energy. Single points in PySCF, in a triple-zeta basis with diffuse functions (quadruple zeta for CCSD(T)), on ωB97X-D3(BJ) structures, with a shared spin–orbit shift and, unless the value is vertical, zero-point energy. A member may never have been made. Each ion has the lowest form that any start reached. Other isomers weren't searched for, and may lie lower. Thresholds of attachment aren't checked against measurements."], "members": [{"member": "e⁻ + AlCpH → AlH⁻ + Cp (X = H)", "ωB97M-V": 1.97, "PBE0-D3(BJ)": 1.97, "r²SCAN-D4": 1.96, "B2GP-PLYP-D3(BJ)": 2.04, "CCSD(T)": 1.88}, {"member": "e⁻ + AlCpCl → AlCl⁻ + Cp (X = Cl)", "ωB97M-V": 1.44, "PBE0-D3(BJ)": 1.47, "r²SCAN-D4": 1.5, "B2GP-PLYP-D3(BJ)": 1.5, "CCSD(T)": 1.4}], "agreement": {"margin": 0.05, "all methods": {"on_each_member's_sign": {"agree": 2, "disagree": 0}, "on_each_pair's_order": {"agree": 1, "disagree": 0}}, "PBE0-D3(BJ) against ωB97M-V": {"on_each_member's_sign": {"agree": 2, "disagree": 0}, "on_each_pair's_order": {"agree": 1, "disagree": 0}, "mean_difference": 0.015, "mean_absolute_difference_as_percent_of_the_mean_size": 0.9, "mean_absolute_difference_in_changes_between_members_as_percent_of_their_mean_size": 5.7}, "r²SCAN-D4 against ωB97M-V": {"on_each_member's_sign": {"agree": 2, "disagree": 0}, "on_each_pair's_order": {"agree": 1, "disagree": 0}, "mean_difference": 0.025, "mean_absolute_difference_as_percent_of_the_mean_size": 2.1, "mean_absolute_difference_in_changes_between_members_as_percent_of_their_mean_size": 13.2}, "B2GP-PLYP-D3(BJ) against ωB97M-V": {"on_each_member's_sign": {"agree": 2, "disagree": 0}, "on_each_pair's_order": {"agree": 1, "disagree": 0}, "mean_difference": 0.065, "mean_absolute_difference_as_percent_of_the_mean_size": 3.8, "mean_absolute_difference_in_changes_between_members_as_percent_of_their_mean_size": 1.9}, "CCSD(T) against ωB97M-V": {"on_each_member's_sign": {"agree": 2, "disagree": 0}, "on_each_pair's_order": {"agree": 1, "disagree": 0}, "mean_difference": -0.065, "mean_absolute_difference_as_percent_of_the_mean_size": 3.8, "mean_absolute_difference_in_changes_between_members_as_percent_of_their_mean_size": 9.4}}}]}